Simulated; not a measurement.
{"formula": "CsZnScTe3", "space_group": "Cmcm", "property": "refractive index and optical absorption", "method": {"name": "r²SCAN+rVV10 by independent particles, moved to HSE06's gap, without excitons, local fields, phonons or spin–orbit coupling", "program": "dft", "known_error": "In our tests on 54 crystals with direct gaps over 1.2 eV, it missed the refractive index measured below the gap by 3% on average, while Abbe numbers were about a quarter too high, and absorption near the edge was often only half the measured."}, "notes": ["If p, d or f levels of Te form a band edge, spin–orbit coupling mixes them, which can brighten a weak or forbidden transition, though not one that parity forbids, and can shrink the spread between polarisations.", "The onsets share the error of HSE06's gap. In our tests on 150 semiconductors to which it gave 1 to 4 eV, HSE06 missed the measured gap by 0.3 eV on average, and was up to about 1 eV too narrow in ionic ones.", "The remaining notes are on the crystal's structure and ground state.", "The gap in r²SCAN+rVV10 is typically 20 to 30% too narrow, by our tests.", "With spin–orbit coupling a gap in r²SCAN+rVV10 is usually too narrow, so it needn't be nearer the real one than the gap without."], "caution": "Some of these results are doubtful; see the notes after them.", "values": {"refractive_index_at_long_wavelengths": 2.66, "electronic_permittivity": 7.05, "refractive_index_at_589_nm": 3.1, "refractive_index_at_589_nm_by_polarisation": {"along a": 3.22, "along b": 2.75, "along c": 3.32}, "birefringence_at_long_wavelengths": 0.261, "birefringence_at_589_nm": 0.569, "abbe_number": null, "onset_of_direct_absorption_at_1_per_μm_eV": 1.82, "onset_above_band_gap_eV": 0.09, "onset_of_direct_absorption_at_10_per_μm_eV": 2.45, "direct_absorption_at_589_nm_per_μm": 2.6, "efficiency_of_an_ideal_solar_cell_0.5_μm_thick_by_direct_absorption_percent": 25.0}, "structure": {"cell": {"a": 4.257, "b": 16.747, "c": 11.245}, "sites": [["Cs", "4c", 0, 0.2525, 0.25], ["Zn", "4c", 0, 0.539, 0.25], ["Sc", "4a", 0, 0, 0], ["Te", "4c", 0, 0.9415, 0.25], ["Te", "8f", 0, 0.3822, 0.5491]], "relaxed_in": "r²SCAN+rVV10", "starting_structure": "a calculated one, made by putting other elements into a structure from the Materials Project or the Crystallography Open Database and relaxing it with the learned potential PET-OMat"}, "ground_state": {"method": "r²SCAN+rVV10", "program": "dft", "energy_above_hull_meV_per_atom": 0, "magnetic_order": "none"}, "notes_on_the_results": {"notes": ["Every transition is moved up by 0.50 eV, which makes the least direct gap 1.73 eV, as in HSE06. That is also its band gap.", "The transition across r²SCAN+rVV10's least direct gap, at Γ, is weak: its Kane energy 2|p|²/m is 0.23 eV, as a mean over polarisations (0.69 along a, 0.00 along b and 0.00 along c). The first transition at that point whose mean Kane energy is 1 eV or more lies 0.57 eV higher.", "Some polarisation reaches 1 per μm at 1.77 eV, and at 2.30 eV all of them do, a spread of 0.53 eV. By axis, it is first reached at 1.77 eV along a, 2.30 eV along b and 2.13 eV along c.", "Up to 9 eV, the mean ε₂, smoothed by 0.1 eV, has peaks of 7.4 at 4.3 eV and 8.6 at 6.3 eV.", "Light of 589 nm lies above the direct gap, so the index there is the real part of a complex one, which we haven't tested and which can change fast with the wavelength. The mean index rises by 0.3581 from 656 to 486 nm, for an Abbe number of 5.9, which doesn't count, since the crystal absorbs at or near those wavelengths.", "Sunlight (AM1.5G) offers 21.8 mA/cm² above the band gap of 1.73 eV, of which a film 500 nm thick on a mirror, with no reflection at its front, absorbs 19.1. With only the radiative loss of a perfect absorber with that gap, a film's efficiency would be 25.0%.", "Spin–orbit coupling, which is left out, narrows the least direct gap by 0.27 eV, and may move the onsets by as much. The absorption at 589 nm could then be much stronger."]}, "run_times": {"this_property": ["HSE06 single point with band energies (12 atoms, 60 k-points, bands at 4 k-points): 22 s on 32 vCPUs (AMD EPYC).", "r²SCAN+rVV10 single point with independent-particle optics (12 atoms, 40 k-points, 20-point k-mesh for the optics, 159 bands, k·p interpolation between the k-points): 2.3 min on 4 vCPUs (Intel Xeon).", "r²SCAN+rVV10 single point with independent-particle optics (12 atoms, 40 k-points, 1 k-point for the optics, 31 empty bands): 92 s on 4 vCPUs (Intel Xeon).", "Together these used 27 vCPU-minutes."]}}